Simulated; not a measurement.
{"formula": "Cu2MgSiSe2S2", "space_group": "Fmm2", "property": "elastic stiffness", "method": {"name": "r²SCAN, from the stresses under strains of about 1% with the atoms relaxed, at 0 K", "program": "dft", "known_error": "In our tests of r²SCAN on semiconductors and insulators without moments, the bulk modulus was typically 6% from the measured one (167 crystals), and the shear modulus 4%, mostly too high (57)."}, "notes": ["The constants are the independent ones, in Voigt's notation, with x along a and y in the plane of a and b.", "The first three moduli are a polycrystal's, as Hill's means of Reuss's and Voigt's bounds, and they give the sound speeds and the Debye temperature. The hydrostatic bulk modulus is a single crystal's, in the limit of zero pressure. The minimum conductivity is Cahill's estimate of what vibrations alone would carry in the same solid fully disordered, at high temperature, and isn't the crystal's.", "An elastically stable crystal can still have unstable vibrations.", "The remaining notes are on the crystal's structure and ground state.", "r²SCAN puts Cu's and Ag's filled d levels too high, so such a compound's gap is typically 0.6 to 1.1 eV too narrow, and can close."], "structure": {"cell": {"a": 7.811, "b": 7.832, "c": 10.548}, "sites": [["Cu", "8b", 0.25, 0.25, 0], ["Mg", "4a", 0, 0, 0.2234], ["Si", "4a", 0, 0, 0.7328], ["Se", "8c", 0, 0.2318, 0.864], ["S", "8d", 0.2214, 0, 0.6101]], "relaxed_in": "r²SCAN", "starting_structure": "a calculated one from the Open Quantum Materials Database"}, "values": {"bulk_modulus_GPa": 73.1, "shear_modulus_GPa": 29.1, "young_modulus_GPa": 77.1, "poisson_ratio": 0.32, "elastically_stable": true, "elastic_constants_GPa": {"C11": 122, "C12": 43.0, "C13": 62.5, "C22": 123, "C23": 55.7, "C33": 91.4, "C44": 38.1, "C55": 40.7, "C66": 18.3}, "density_g_per_cm3": 4.13, "hydrostatic_bulk_modulus_GPa": 72.8, "bulk_modulus_bounds_GPa": [72.8, 73.3], "shear_modulus_bounds_GPa": [27.1, 31.2], "universal_anisotropy_index": 0.76, "bulk_over_shear_modulus": 2.51, "young_moduli_along_x_y_z_GPa": [79.4, 89.3, 49.0], "linear_compressibilities_along_x_y_z_per_TPa": [3.71, 4.16, 5.87], "longitudinal_sound_speed_km_per_s": 5.2, "transverse_sound_speed_km_per_s": 2.65, "mean_sound_speed_km_per_s": 2.97, "debye_temperature_K": 325, "minimum_lattice_thermal_conductivity_W_per_m_K": 0.79}, "ground_state": {"method": "r²SCAN", "program": "dft", "energy_above_hull_meV_per_atom": 25, "magnetic_order": "none"}, "run_times": {"this_property": ["r²SCAN relaxation in a fixed cell for the elastic constants, 6 runs (8 atoms, 128 k-points): from 15 s (5 steps) to 19 s (6 steps) on 16 vCPUs (AMD EPYC), summing to 98 s.", "r²SCAN relaxation in a fixed cell for the elastic constants (8 atoms, 128 k-points, 1 step): 13 s on 4 vCPUs (AMD EPYC).", "Together these used 27 vCPU-minutes."]}}